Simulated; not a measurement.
{"formula": "Li3Au4Al", "space_group": "I4/mmm", "property": "electric field gradients and quadrupole couplings", "method": {"name": "r²SCAN", "program": "dft", "known_error": "These runs use's own PAW data, which differ from the ground state's."}, "notes": ["The gradients are for atoms at rest. Vzz is the tensor's principal value of largest size. A coupling is the size of eQVzz/h, for the isotope's tabulated quadrupole moment Q (Stone, IAEA, INDC(NDS)-0833, 2021). A site's number counts its element's sites in the structure's order.", "Spin–orbit coupling is left out, which can move the gradients at and beside Au. In our tests it moved some heavy elements' by next to nothing, and Bi's in Bi₂Se₃ by over half."], "caution": "Some of these results are doubtful; see the notes after them.", "values": {"sites": {"Li1": {"Vzz_1e21_V_per_m2": 0.0}, "Li2": {"Vzz_1e21_V_per_m2": 0.03}, "Au": {"Vzz_1e21_V_per_m2": 9.08, "asymmetry": 0.32, "Vzz_axis": "at right angles to c", "isotope": "197Au", "quadrupole_coupling_size_MHz": 120, "highest_NQR_line_MHz": 61.1}, "Al": {"Vzz_1e21_V_per_m2": -0.1, "asymmetry": 0.0, "isotope": "27Al", "quadrupole_coupling_size_MHz": 0.341, "highest_NQR_line_MHz": 0.102}}}, "structure": {"cell": {"a": 4.456, "c": 12.016}, "sites": [["Li", "2a", 0, 0, 0], ["Li", "4e", 0, 0, 0.2502], ["Au", "8g", 0, 0.5, 0.1253], ["Al", "2b", 0, 0, 0.5]], "relaxed_in": "r²SCAN", "starting_structure": "a calculated one from the Alexandria database"}, "ground_state": {"method": "r²SCAN", "program": "dft", "energy_above_hull_meV_per_atom": 3, "magnetic_order": "none"}, "notes_on_the_results": {"notes": ["At Au, a coarser mesh of k-points changes the gradient by 6%.", "By Löwdin's projections in the DFT code, Au's d orbitals hold 9.76 electrons, and dxy + dx²−y² − (dxz + dyz)/2 − dz² is −0.05, with z along the axis of Vzz. These counts move charge from anions to cations, so they compare only between sites with like neighbours, and to about 0.03 electron. A positive imbalance makes Vzz more positive, but uneven p orbitals, which aren't counted, often outweigh it.", "At Li1, Vzz is under 0.005 in size, and is counted as zero.", "The gradient at Au is less sure than the known error says. Those of linear gold(I) were 11 to 38% too small, and those of square-planar gold(III) up to 1.9 mm/s off, most of all where the measured one is near zero.", "At Li2 and Al, a coarser mesh of k-points may change the gradient by up to a quarter, or by 0.04 × 10²¹ V/m² where it is small.", "At Li2 the asymmetry comes out as 0.00, and 7Li's coupling and highest NQR line as 0.032 and 0.016 MHz. Only Vzz is given as a value, and it shows only that the gradient is near zero, since in a metal so small a one may be mostly the k-mesh's noise."]}, "run_times": {"this_property": ["r²SCAN single point with electric field gradients (8 atoms, 3,888 k-points): 97 s on 4 vCPUs (Intel Xeon).", "r²SCAN single point with electric field gradients on a coarser k-mesh as a check (8 atoms, 1,600 k-points): 24 s on 4 vCPUs (Intel Xeon).", "r²SCAN single point (8 atoms, 800 k-points): 8 s on 4 vCPUs (AMD EPYC).", "Together these used 8.6 vCPU-minutes."]}}